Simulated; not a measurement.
{"formula": "CaLaCuGa", "space_group": "F-43m", "property": "relaxed structure and formation energy", "method": {"name": "r²SCAN", "program": "dft", "known_error": "On alloys and other crystals with few anions or none in our tests, it missed measured formation enthalpies by 0.05 eV per atom and volumes by 1.5% on average. Its competing phases and elements may have used any of our builds. Put on one zero, their energies agreed within 0.13 meV per atom in nine of ten, but about one magnetic run in fifty ended in another state."}, "notes": ["A learned potential took the relaxation's first steps, and DFT finished it. No distortion of lower symmetry was looked for, except any that an order of spins or orbitals brings, so the crystal may be unstable against one.", "The hull is built from a list of measured and predicted phases of these elements, in the same method. Most of those were relaxed by a learned potential and then loosely by DFT, which in a few left the potential's cell as it was.", "In our tests the cohesive energies of 22 transition metals missed by 0.4 eV per atom on average, and a compound carries its elements' errors in proportion.", "The states at the Fermi level are averaged over about 0.1 eV.", "Our list of phases has no other structure of this formula, so none was compared."], "structure": {"cell": {"a": 7.323}, "sites": [["Ca", "4a", 0, 0, 0], ["La", "4b", 0.5, 0.5, 0.5], ["Cu", "4c", 0.25, 0.25, 0.25], ["Ga", "4d", 0.75, 0.75, 0.75]], "relaxed_in": "r²SCAN", "before_relaxation": {"source": "a calculated one from the Alexandria database", "space_group": "F-43m", "cell": {"a": 7.35}, "sites": [["Ca", "4a", 0, 0, 0], ["La", "4b", 0.5, 0.5, 0.5], ["Cu", "4c", 0.25, 0.25, 0.25], ["Ga", "4d", 0.75, 0.75, 0.75]]}}, "values": {"formation_energy_eV_per_atom": -0.344, "energy_above_hull_meV_per_atom": 70, "cohesive_energy_eV_per_atom": 3.53, "band_gap_eV": 0.0, "states_at_fermi_level_per_eV_per_atom": 0.73, "unenhanced_sommerfeld_coefficient_mJ_per_K2_per_mol_of_atoms": 1.73, "density_g_per_cm3": 5.28, "volume_Å3_per_atom": 24.54, "magnetic_order": "none", "dimensions_of_bonding": 3, "is_polar": false, "nearest_neighbours_Å": {"Ca–Cu": 3.17, "La–Cu": 3.17, "La–Ga": 3.17}, "neighbours": {"Ca": "4 Cu at 3.17 Å, 4 Ga at 3.17 Å and 6 La at 3.66 Å", "La": "4 Cu at 3.17 Å, 4 Ga at 3.17 Å and 6 Ca at 3.66 Å", "Cu": "4 Ca at 3.17 Å and 4 La at 3.17 Å", "Ga": "4 La at 3.17 Å and 4 Ca at 3.17 Å"}, "shortest_distances_of_other_pairs_Å": {"Cu–Ga": 3.66}, "lowest_mixture_of_other_formulas": [{"formula": "CaLaGa", "space_group": "P6_3/mmc", "share_of_atoms": 0.625, "formation_energy_eV_per_atom": -0.516, "structure_is_from": "Alexandria"}, {"formula": "CaCu5", "space_group": "P6/mmm", "share_of_atoms": 0.25, "formation_energy_eV_per_atom": -0.115, "structure_is_from": "the Materials Project"}, {"formula": "LaCu2", "space_group": "P6/mmm", "share_of_atoms": 0.062, "formation_energy_eV_per_atom": -0.195, "structure_is_from": "the Materials Project"}, {"formula": "LaGa2", "space_group": "P6/mmm", "share_of_atoms": 0.062, "formation_energy_eV_per_atom": -0.819, "structure_is_from": "the Materials Project"}], "energy_above_that_mixture_meV_per_atom": 70}, "notes_on_the_results": {"notes": ["The formation energy is relative to fcc Ca, double hcp La, fcc Cu and α-Ga.", "No lower state came from starting with parallel or opposed spins."]}, "run_times": {"relaxation_and_ground_state": ["The learned potential PET-MAD, first guess at the structure, which DFT may not use (4 atoms): 12 s on 4 vCPUs (AMD EPYC).", "r²SCAN single point, 9 runs: from 6 s (4 atoms, 7×7×7 k-mesh, light settings) to 54 s (8 atoms, 216 k-points, spin-polarised, light settings) on 4 vCPUs (Intel Xeon), summing to 2.6 min.", "r²SCAN relaxation, 2 runs (4 atoms): 9 s (7×7×7 k-mesh, 4 steps) and 19 s (13×13×13 k-mesh, 2 steps) on 4 vCPUs (Intel Xeon).", "r²SCAN single point with band energies (4 atoms, 432 k-points, bands at 96 k-points): 14 s on 4 vCPUs (Intel Xeon).", "Together these used 14 vCPU-minutes."]}}